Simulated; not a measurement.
{"formula": "TaIrSi", "space_group": "Pnma", "property": "orbital make-up of the electronic states", "method": {"name": "r²SCAN, with Löwdin's projections of the states", "program": "our DFT code", "known_error": "In our tests on 61 crystals, our DFT code and VASP agreed within 0.05 eV on a centre and 1 point on a share nine times in ten, but another choice of orbitals often changes a share by 10 to 60% of itself, and typically moves a centre by 0.1 eV, or by 0.3 for an early metal's d and 0.7 for a metal's p."}, "notes": ["Our DFT code projects the states on free atoms' orbitals, made orthogonal by Löwdin's method, and our own script averages over energy, so counts and shares are approximate.", "A shell's centre is the mean energy of the middle 80% of its filled states, over all its element's atoms, and its marks are the means around their 10% and 90% points. Its count includes its share of the bonds, so a formally empty shell has one too.", "Energies are from the Fermi level, and states are counted down to −12 eV, or −17 for Ta 5d and Si 3p. A shell may have gaps between its marks, so its centre is a mean and needn't be a level. Weight in a distant band can pull a mark far out, and the centre too.", "Densities of states are of both spins, and are converged to about 5%, except beside narrow peaks and in dips. Those at the Fermi level are averaged over about 0.1 eV, so beside a steep edge they take in its tail.", "The rest of the states lies in shells that aren't named, such as most elements' outer s, or in no orbital, as between the atoms. Most metals' empty p shells aren't projected on, so their neighbours' counts and shares take in part of that weight.", "These states are calculated without spin–orbit coupling, which would split Ir 5d and Ta 5d."], "structure": {"cell": {"a": 6.401, "b": 3.78, "c": 7.276}, "sites": [["Ta", "4c", 0.024, 0.25, 0.1715], ["Ir", "4c", 0.145, 0.25, 0.5654], ["Si", "4c", 0.2685, 0.25, 0.8758]], "relaxed_in": "r²SCAN", "starting_structure": "a measured one from the Crystallography Open Database"}, "values": {"filled_shells": {"Ta 5d": {"electrons_per_atom": 4.1, "centre_eV": -3.12, "lower_mark_eV": -7.3, "upper_mark_eV": -0.7}, "Ir 5d": {"electrons_per_atom": 8.0, "centre_eV": -4.07, "lower_mark_eV": -6.8, "upper_mark_eV": -1.5}, "Si 3p": {"electrons_per_atom": 2.9, "centre_eV": -4.98, "lower_mark_eV": -7.6, "upper_mark_eV": -1.7}}, "states_at_the_fermi_level_per_eV_per_atom": 0.17, "mean_states_per_eV_per_atom_in_ranges_from_the_fermi_level": {"−1.5 to 0 eV": 0.5, "−0.3 to 0 eV": 0.2, "0 to 0.3 eV": 0.19, "0 to 1.5 eV": 0.48}, "shares_at_the_fermi_level_percent": {"Ta 5d": 55, "Ir 5d": 33, "Si 3p": 6, "the rest": 6}, "states_at_the_fermi_level_per_eV_per_atom_of_its_element": {"Ta 5d": 0.28, "Ir 5d": 0.17, "Si 3p": 0.033}}, "ground_state": {"method": "r²SCAN", "program": "our DFT code", "energy_above_hull_meV_per_atom": 0, "magnetic_order": "none"}, "notes_on_the_results": {"notes": ["Within 1.5 eV of the Fermi level the density of states, per eV and atom and averaged over about 0.1 eV, is highest (0.85) at +1.10 eV. Within 1.5 eV of the Fermi level it is lowest (0.17) at −0.05 eV."]}, "run_times": {"this_property": ["Our DFT code, r²SCAN single point with density of states (12 atoms, 270 k-points, 1,530-point k-mesh for the density of states): 21 s on 16 vCPUs (AMD EPYC)."]}}